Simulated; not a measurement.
{"formula": "CsCaInCl6", "space_group": "P312", "property": "spin–orbit splittings at the band edges", "method": {"name": "r²SCAN with spin–orbit coupling", "program": "dft", "known_error": "In our tests on 11 semiconductors with no atom heavier than tellurium, r²SCAN's split-off energies were typically 5% under the measured ones (in Carrier and Wei, arXiv:cond-mat/0403409), while its gaps are usually too narrow, and its spin splittings have had only one test against measurement (Sakano et al., arXiv:1205.3005)."}, "notes": ["The bands, and so the gap, were made self-consistent with spin–orbit coupling, with no atom moved.", "The remaining notes are on the crystal's structure and ground state.", "The gap of a halide in r²SCAN+rVV10 is typically 25 to 35% too narrow, by our tests."], "structure": {"cell": {"a": 6.852, "c": 7.585}, "sites": [["Cs", "1a", 0, 0, 0], ["Ca", "1d", "1/3", "2/3", 0.5], ["In", "1f", "2/3", "1/3", 0.5], ["Cl", "6l", 0.3805, 0.0214, 0.6954]], "relaxed_in": "r²SCAN+rVV10", "starting_structure": "a calculated one from the Alexandria database"}, "values": {"r²SCAN_gap_without_the_coupling_eV": 4.55, "r²SCAN_gap_with_the_coupling_eV": 4.53, "valence_top_at": "A", "conduction_bottom_at": "Γ", "valence_spin_splitting_meV": 0, "valence_spin_splitting_coefficient_α_eV_Å": "under 0.05", "conduction_spin_splitting_meV": 0, "conduction_spin_splitting_coefficient_α_eV_Å": "under 0.05"}, "ground_state": {"method": "r²SCAN+rVV10", "program": "dft", "energy_above_hull_meV_per_atom": 41, "magnetic_order": "none"}, "notes_on_the_results": {"notes": ["Without the coupling, neither edge is a threefold level that lies clear of the other bands, so no split-off energy is given.", "Spins at the valence edge: the band's two branches lie within 1 meV of each other. Near A they have no splitting that is linear in k, or one with a coefficient under 0.05 eV Å. The fit gives about 0.027, which is too small to be resolved here.", "Spins at the conduction edge: the band's two branches lie within 1 meV of each other. Near Γ they have no splitting that is linear in k, or one with a coefficient under 0.05 eV Å. The fit gives about 0.006, which is too small to be resolved here."]}, "run_times": {"this_property": ["r²SCAN single point, 2 runs (9 atoms): 12 s (48 k-points) and 23 s (150 k-points) on 4 vCPUs (Intel Xeon).", "r²SCAN single point with band energies, 2 runs (9 atoms, 48 k-points): 20 s (bands at 25 k-points) and 23 s (bands at 34 k-points) on 4 vCPUs (Intel Xeon).", "r²SCAN+SOC single point with band energies (9 atoms, 48 k-points, with a search for the band edges over many further k-points): 21 s on 16 vCPUs (AMD EPYC).", "Together these used 11 vCPU-minutes."]}}